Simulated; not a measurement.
{"title": "Selective deposition: a molecule's loss from a full layer of SiMe₂(nBu)(NMe₂) [butyl(dimethylamino)dimethylsilane] on methylated amorphous SiO₂ (a model of SiOCH), with 2.8 Si–CH₃ and 1.4 OH per nm², by H₂ [hydrogen]", "notation": "A star marks what is bound to the surface. Where an atom or a bond is called the face's, it may be the layer's.", "scope": "Only a few sorts of loss were searched, and “the by-product” is whatever leaves the layer. No other isomer of what leaves was searched.", "series": [{"series": "Selective deposition: a molecule's loss from a layer of SiMe₂(nBu)(NMe₂) [butyl(dimethylamino)dimethylsilane] on each surface, by H₂ [hydrogen]", "what_changes": "the surface"}, {"series": "Selective deposition: a molecule's loss from a layer of each inhibitor on methylated amorphous SiO₂ (a model of SiOCH), with 2.8 Si–CH₃ and 1.4 OH per nm², by H₂ [hydrogen]", "what_changes": "the inhibitor"}, {"series": "Selective deposition: a molecule's loss from a layer of SiMe₂(nBu)(NMe₂) [butyl(dimethylamino)dimethylsilane] on methylated amorphous SiO₂ (a model of SiOCH), with 2.8 Si–CH₃ and 1.4 OH per nm², by each co-reactant", "what_changes": "the co-reactant"}], "method": {"slab": "The slab was cut from a glass that the learned potential PET-MAD-S 1.6 quenched from the melt, and that r²SCAN+rVV10 relaxed to zero stress. Its lower part is held, and the cut bonds there are capped with H or OH. That potential chose which silanols to condense, and CH₃ then took the place of four of the six OH that were left. One OH lies in the open, and the other is sheltered, on a Si that also bears a CH₃. r²SCAN+rVV10 relaxed that, and found none of a learned potential's annealed forms lower. It carries a layer of SiC₆H₁₅ from SiMe₂(nBu)(NMe₂), held by Si–O bonds, in place of some of the face's H (SiMe₂(nBu)(NMe₂) + H* → SiC₆H₁₅* + C₂H₇N), with 1 in the cell, or 0.7 per nm². Learned potentials proposed that packing, and it's full by our own criterion. For each sort of loss up to three molecules were tried, from the half that the potential finds better held (or the nearest pairs, for a disulfide), and the easiest is given. A weaker one may go sooner, and the last ones later. For this record DFT relaxed all but the 34 held atoms of the slab's 130 (Si₃₀C₁₀H₃₄O₅₆), in a periodic cell of 12.05 by 12.04 Å at 91° (1.45 nm²) that is 30 Å high.", "dft": "Plane-wave PAW DFT, with a cutoff of 540 eV (around which the plane waves fade out), the Γ point alone, Gaussian smearing of 0.01 eV and a dipole correction. Each gas is one molecule in a box, at the same cutoff. Structures were converged on r²SCAN+rVV10's own forces, to 0.03 eV/Å unless a doubt says otherwise, by our optimiser, in which a learned potential only chooses the next point. Each energy is then a single point with a search for lower electronic states, magnetic ones included. The values in HSE06-D3(BJ), optB88-vdW, rev-vdW-DF2 and ωB97M-V are such single points on r²SCAN+rVV10's structures, and not those methods' own minima or saddles.", "search_for_poses": "The bound state is the lowest unreacted one that the searches for reactions met, so only places near the reacting sites were tried.", "search_for_reactions": "The sorts of reaction were chosen by rule, from the molecule's groups and the face's sites. Each was searched with the potential PET-MAD (PET-MAD-S 1.6, learned from r²SCAN without spin), with D3(BJ) added, from many docked starts at a few sites of each kind, by climbing from half-made bonds and by driving them. DFT followed the likeliest paths of the likeliest sorts, going by their tops and by how firmly their products are held. A product is its own path's, and a lower one may lie at another site. A saddle has a negative curvature in DFT, and was followed down on both sides. No barrier was searched for between the gas, the bound state and a path's own start. A lower path, or another reaction altogether, may exist.", "warnings": "The optimiser's points go through the program's interface for dynamics, which can warn of a trajectory's energy whenever the search jumps to an unrelated structure. A real change of electronic state at a given structure shows against its single point, and is then listed as a doubt.", "states": "All of these are r²SCAN+rVV10's, unless a key names another method. An atom's number is its place in the cell, and a bonded neighbour is any atom within about 1.3 times the sum of the covalent radii, which at a saddle can be a mere contact. Energies count from the surface before the step, with any arriving gas far away. An imaginary wavenumber is from DFT's curvature along a direction that the optimiser's model gave, so its size is a lower limit. A slab's gap and edges are those of the whole thin slab at its k-points, surface states and underside included, so they aren't the material's own. Where a molecule has no bound empty level, its LUMO is a state of its box. The dipole is the whole cell's, and is positive where its positive end is on top. Lists of vibrations hold the other atoms still, and so can give a smaller imaginary one. Positions are those of the molecule and the atoms that hold it, with the vacuum along +z."}, "known_errors": ["This method's transition states missed our check against measurements: r²SCAN+rVV10 put 18 of 19, mostly of small molecules on silicon and metals, lower against the gas than experiments do, and was off by 0.38 eV on average (76% of their mean size, or 3.7 decades in a rate at 250 °C), and rev-vdW-DF2 by 0.30 eV (59%). A second check judged r²SCAN+rVV10's mean errors by pass marks that we fixed beforehand. Its measurements are mostly of small molecules, and its desorptions mostly of weakly bound ones, near 200 K. The 55 free-energy barriers to desorption from metals were 22% off, mostly too high, which passes, but is no better than guessing one value for all (rev-vdW-DF2 was 30% off, mostly too low, and misses). Without Au and Ag r²SCAN+rVV10's error is 32%, which would miss. The 31 on bare oxides and graphite were 18% off, which passes (rev-vdW-DF2 was 29% off, and misses). The 20 prefactors of desorption were 1.5 decades off, mostly too high, which only just passes, but is no better than guessing one value for all. The 16 free-energy barriers to a first reaction on metals were 26% off, mostly too low, which misses (rev-vdW-DF2 was 26% off, mostly too low, and misses). The 14 free-energy barriers to a layer's decomposition on metals were 51% off, mostly too high, which misses, and is no better than guessing one value for all (rev-vdW-DF2 was 50% off, and misses). The worst was four times too high, in a perfect layer that left its fragments no free site, and 3 more layers gave no value. The 10 chances that a precursor reacts at a collision were 4.2 decades off, too high in 8, which misses, and is no better than guessing one value for all (rev-vdW-DF2 was 4.0 decades off, too high in 8, and misses). About half of those references are our estimates from the dose that saturates a face, whereas the calculation is for its best site. The 12 chances that H₂ or CH₄ reacts at a collision with a metal were 1.6 decades off, too high in 12, which passes (rev-vdW-DF2 was 1.0 decades off, too high in 10, and passes). The 43 full layers' densities were 27% off, which misses. On metals the outcome was right for 42 of 43 molecules that react on heating, and 18 of 27 that leave whole, which misses. Another 5 of its slowest cases hadn't ended. No rate was checked for a precursor of Mo, Ru or Hf, on a native oxide, or for any precursor on a layer.", "Outside the rates, energies are electronic ones, extrapolated to no smearing, with no zero-point, thermal or entropy terms and no spin–orbit coupling. They hold for this slab and coverage, and the slab's size wasn't varied for this case.", "The layer is one small, perfect patch, and its neighbours' rearranging adds noise to every energy. A molecule beside a gap, a step or an earlier loss may go much sooner. One that has made further bonds to the face or to its neighbours, which this layer leaves out, may go much later.", "These are calculated steps on ideal slabs, and no forecast of whether or where a film grows, even where the methods agree. A rule that we built on such steps called 22 of 50 published cases of selective deposition rightly (44%), where always saying “no selectivity” gets 25.", "The SiOCH slab may not be in its lowest form. "], "doubts": ["This is one patch of 1.5 nm² of one glass, whose sites differ from each other and from other patches'. It has strained small rings, and hollows about 5 Å deep. Its methyls are all on top, where a real low-k film also has them inside, and often pores."], "binding": {"value": {"quantity": "adsorption energy, which is negative where it binds. With its sign turned it's the barrier to desorption, if none lies in the way of adsorption", "eV": {"r²SCAN+rVV10": -0.03, "HSE06-D3(BJ)": -0.05, "optB88-vdW": -0.06, "rev-vdW-DF2": -0.04, "ωB97M-V": -0.04}, "agreement": "The slab's 5 methods with dispersion agree on the sign, and span 0.03 eV."}, "held_by": "no bond or hydrogen bond, going by distances", "shortest_distances_Å": {"its H to the face's H": 2.97}, "states": {"the surface alone": {"bonded_neighbours_Å": {"H95": "C94 1.09", "H116": "C114 1.09"}, "bader_charges_e": {"H95": 0.04, "H116": 0.01}, "gap_eV": {"r²SCAN+rVV10": 5.35, "HSE06-D3(BJ)": 6.21}, "band_edges_from_the_vacuum_eV": {"r²SCAN+rVV10": {"highest_filled": -6.58, "lowest_empty": -1.23}, "HSE06-D3(BJ)": {"highest_filled": -7.21, "lowest_empty": -1.0}}, "dipole_e_Å": 0.01}, "the free molecule": {"bonded_neighbours_Å": {"H131": "H132 0.74", "H132": "H131 0.74"}, "bader_charges_e": {"H131": 0.0, "H132": 0.0}, "homo_lumo_gap_eV": {"r²SCAN+rVV10": 10.91, "HSE06-D3(BJ)": 11.49}}, "the bound molecule": {"bonded_neighbours_Å": {"H95": "C94 1.09", "H116": "C114 1.09", "H131": "H132 0.74", "H132": "H131 0.74"}, "bader_charges_e": {"H95": 0.04, "H116": 0.01, "H131": 0.0, "H132": 0.0, "sum over the atoms from the gas": 0.0}, "gap_eV": {"r²SCAN+rVV10": 5.36, "HSE06-D3(BJ)": 6.22}, "dipole_e_Å": 0.01}}, "vibrations": {"method": "r²SCAN+rVV10, harmonic, with imaginary wavenumbers written as negative", "moving_atoms": "H2", "zero_point_energy_less_the_reactants_eV": 0.01, "wavenumbers_per_cm": [4415, 88, 68, 54, 41, -55]}, "positions_Å": "C94 7.30 2.76 16.50; H95 8.19 3.35 16.70; C114 11.54 1.62 18.53; H116 11.69 2.66 18.23; H131 9.17 5.07 19.39; H132 9.51 4.44 19.17"}, "reactions": [{"sort": "the group's removal with the co-reactant", "equation": "C₆H₁₅Si* + H₂ → C₆H₁₆Si + H*", "reacting_bonds": {"where_the_path's_search_began": "with its hydrogen going to an O atom bonded to two Si, for the first molecule that was tried", "bonds_to_form": ["Si109–H131", "H132–O106"], "bonds_to_break": ["H131–H132", "Si109–O106"]}, "outcome": "One saddle was found on the path.", "values": [{"quantity": "barrier, from the bound molecule to the highest saddle", "eV": {"r²SCAN+rVV10": 2.58, "HSE06-D3(BJ)": 2.6, "optB88-vdW": 2.58, "rev-vdW-DF2": 2.5, "ωB97M-V": 2.71}, "agreement": "The slab's 5 methods with dispersion span 0.21 eV, or 8% of r²SCAN+rVV10's value."}, {"quantity": "energy of the highest saddle, from the reactants apart", "eV": {"r²SCAN+rVV10": 2.55, "HSE06-D3(BJ)": 2.55, "optB88-vdW": 2.52, "rev-vdW-DF2": 2.46, "ωB97M-V": 2.67}, "agreement": "The slab's 5 methods with dispersion agree on the sign, and span 0.21 eV, or 8% of r²SCAN+rVV10's value."}, {"quantity": "reaction energy with all the products on the surface, from the reactants apart", "eV": {"r²SCAN+rVV10": 1.08, "HSE06-D3(BJ)": 1.01, "optB88-vdW": 1.1, "rev-vdW-DF2": 1.03, "ωB97M-V": 1.08}, "agreement": "The slab's 5 methods with dispersion agree on the sign, and span 0.09 eV, or 8% of r²SCAN+rVV10's value."}, {"quantity": "reaction energy with the by-product in the gas, from the reactants apart", "eV": {"r²SCAN+rVV10": 1.66, "HSE06-D3(BJ)": 1.71, "optB88-vdW": 1.91, "rev-vdW-DF2": 1.58, "ωB97M-V": 1.73}, "agreement": "The slab's 5 methods with dispersion agree on the sign, and span 0.33 eV, or 20% of r²SCAN+rVV10's value."}, {"quantity": "desorption energy of the by-product, which includes the surface's relaxation afterwards, with no barrier searched for", "eV": {"r²SCAN+rVV10": 0.58, "HSE06-D3(BJ)": 0.7, "optB88-vdW": 0.81, "rev-vdW-DF2": 0.55, "ωB97M-V": 0.65}, "agreement": "The slab's 5 methods with dispersion agree on the sign, and span 0.26 eV, or 45% of r²SCAN+rVV10's value."}], "states": [{"state": "the path's start", "is": "a minimum", "energy_eV": -0.03, "lengths_Å": {"Si109–H131": 5.87, "H132–O106": 5.13, "H131–H132": 0.74, "Si109–O106": 1.65}, "bonded_neighbours_Å": {"O106": "Si71 1.59, Si109 1.65", "Si109": "O106 1.65, C110 1.86, C121 1.86, C114 1.86", "H131": "H132 0.74", "H132": "H131 0.74"}, "bader_charges_e": {"O106": -1.69, "Si109": 3.05, "H131": 0.0, "H132": 0.0, "sum over the atoms from the gas": 0.0}, "gap_eV": {"r²SCAN+rVV10": 5.36, "HSE06-D3(BJ)": 6.22}, "dipole_e_Å": 0.01}, {"state": "the saddle", "is": "a saddle", "energy_eV": 2.55, "lengths_Å": {"Si109–H131": 1.75, "H132–O106": 1.31, "H131–H132": 0.92, "Si109–O106": 2.09}, "angles_deg": {"H132–H131–Si109": 81, "O106–Si109–H131": 68, "H131–H132–O106": 150, "Si109–O106–H132": 61}, "imaginary_wavenumber_per_cm": 925, "bonded_neighbours_Å": {"O106": "Si71 1.59, Si109 2.09", "Si109": "H131 1.75, H132 1.85, C110 1.86, C121 1.86, C114 1.89, O106 2.09", "H131": "H132 0.92, Si109 1.75", "H132": "H131 0.92, Si109 1.85"}, "bader_charges_e": {"O106": -1.56, "Si109": 2.94, "H131": -0.46, "H132": 0.39}, "gap_eV": {"r²SCAN+rVV10": 5.44, "HSE06-D3(BJ)": 6.28}, "dipole_e_Å": 0.07}, {"state": "the path's end", "is": "a minimum", "energy_eV": 1.08, "lengths_Å": {"Si109–H131": 1.51, "H132–O106": 0.96, "H131–H132": 1.96, "Si109–O106": 3.23}, "bonded_neighbours_Å": {"O106": "H132 0.96, Si71 1.61", "Si109": "H131 1.51, C110 1.87, C114 1.87, C121 1.87", "H131": "Si109 1.51", "H132": "O106 0.96"}, "bader_charges_e": {"O106": -1.45, "Si109": 2.89, "H131": -0.72, "H132": 0.61}, "gap_eV": {"r²SCAN+rVV10": 5.4, "HSE06-D3(BJ)": 6.24}, "dipole_e_Å": -0.05}, {"state": "the surface after the step", "is": "a minimum", "lengths_Å": {"H132–O106": 0.96}, "bonded_neighbours_Å": {"O106": "H132 0.96, Si71 1.62", "H132": "O106 0.96"}, "bader_charges_e": {"O106": -1.43, "H132": 0.6}, "gap_eV": {"r²SCAN+rVV10": 6.37, "HSE06-D3(BJ)": 7.38}, "band_edges_from_the_vacuum_eV": {"r²SCAN+rVV10": {"highest_filled": -7.67, "lowest_empty": -1.31}, "HSE06-D3(BJ)": {"highest_filled": -8.51, "lowest_empty": -1.12}}, "dipole_e_Å": -0.04}, {"state": "the leaving gas", "is": "a molecule of SiC₆H₁₆", "lengths_Å": {"Si109–H131": 1.49}, "bonded_neighbours_Å": {"Si109": "H131 1.49, C110 1.87, C114 1.87, C121 1.88", "H131": "Si109 1.49"}, "bader_charges_e": {"Si109": 2.89, "H131": -0.72}, "homo_lumo_gap_eV": {"r²SCAN+rVV10": 6.76, "HSE06-D3(BJ)": 7.06}}], "vibrations_at_its_top": {"method": "r²SCAN+rVV10, harmonic, with imaginary wavenumbers written as negative", "moving_atoms": "C6H17OSi", "zero_point_energy_less_the_reactants_eV": 0.11, "wavenumbers_per_cm": [3131, 3098, 3096, 3091, 3082, 3079, 3072, 3059, 3032, 3020, 3019, 3005, 3003, 2997, 2975, 2297, 1655, 1497, 1492, 1483, 1468, 1458, 1452, 1443, 1439, 1433, 1390, 1378, 1338, 1320, 1303, 1276, 1261, 1219, 1204, 1113, 1094, 1064, 1036, 1011, 995, 903, 896, 882, 866, 811, 779, 757, 733, 721, 696, 664, 632, 407, 373, 358, 305, 280, 274, 268, 242, 215, 201, 177, 168, 140, 128, 110, 105, 87, 77, 56, 33, 23, -911]}, "positions_Å": {"the saddle": "Si71 10.33 0.71 14.53; O106 11.19 0.89 15.86; Si109 12.32 0.22 17.48; C110 11.46 -1.43 17.36; H111 11.99 -2.18 17.94; H112 10.45 -1.34 17.78; H113 11.35 -1.78 16.33; C114 12.82 0.35 19.29; H115 11.96 0.26 19.96; H116 13.32 1.30 19.51; H117 13.51 -0.46 19.53; C118 15.78 3.79 15.39; C119 15.49 2.31 15.62; C120 14.15 2.06 16.30; C121 13.86 0.57 16.50; H122 15.89 4.33 16.34; H123 14.98 4.26 14.83; H124 16.70 3.93 14.81; H125 16.29 1.86 16.21; H126 15.51 1.78 14.66; H127 13.35 2.51 15.70; H128 14.14 2.59 17.27; H129 13.78 0.09 15.52; H130 14.71 0.10 17.02; H131 11.40 1.65 17.86; H132 11.13 1.55 16.99", "the surface after the step": "Si71 10.31 0.69 14.49; O106 11.25 0.75 15.81; H132 11.15 1.51 16.39"}}], "rates": {"about": "Rates are by transition-state theory, from each named method's energies on r²SCAN+rVV10's structures, with a value for each temperature. The spread is the range of the methods' logarithms. rev-vdW-DF2 and optB88-vdW are close kin, so their agreement shows little. Gases are ideal, with their translation, rigid rotation, symmetry number and spin. Calculated vibrations are r²SCAN+rVV10's harmonic ones, of the whole molecule and of the surface's light atoms that it engages. A small imaginary one counts as real, and any under 50 cm⁻¹ is raised to that. Every site is taken to cover 0.2 nm², to match the calculated one, to ignore its neighbours and to trap each molecule that strikes it while it's empty. Desorption follows from that by detailed balance. “At once” marks a constant over kT/h, about 10¹³ s⁻¹, where this theory fails and no spread is given. A reaction's rate is how fast an unreacted site is converted for good, if that were its only reaction. A layer's group that leaves as a molecule counts as lost only once it's in the gas. The rate includes the wait for a molecule, so it can't exceed the collisions, and methods that all reach that limit may still differ on the barrier. Tunnelling, other conformers and a weakly bound molecule's free gliding are left out, so the spread isn't the whole error. These are single steps on an ideal face, and not rates of growth.", "celsius": [150, 250, 350, 450], "gas_pressure_Pa": 10, "log10_collisions_with_a_site_per_second": [5.3, 5.2, 5.2, 5.1], "the_whole_molecule": {"vibrations": "calculated", "entropy_of_adsorption_J_per_mol_K_at_250_C_and_1_bar": -31, "desorption": {"log10_prefactor_per_second_at_250_C": 10.6, "log10_rate_constant_per_second": {"r²SCAN+rVV10": [11.4, 11.2, 11.1, 11.0], "rev-vdW-DF2": [11.2, 11.1, 11.0, 10.9], "optB88-vdW": [11.0, 10.9, 10.9, 10.8], "HSE06-D3(BJ)": [11.1, 11.0, 10.9, 10.9], "ωB97M-V": [11.2, 11.1, 11.0, 11.0], "spread": [0.4, 0.3, 0.2, 0.2]}}, "log10_share_of_sites_taken_if_it_did_not_react": {"r²SCAN+rVV10": [-6.1, -6.0, -6.0, -5.9], "rev-vdW-DF2": [-5.9, -5.9, -5.8, -5.8], "optB88-vdW": [-5.7, -5.7, -5.7, -5.7], "HSE06-D3(BJ)": [-5.8, -5.8, -5.8, -5.7], "ωB97M-V": [-6.0, -5.9, -5.9, -5.8], "spread": [0.4, 0.3, 0.3, 0.2]}}, "reactions": [{"equation": "C₆H₁₅Si* + H₂ → C₆H₁₆Si + H*", "vibrations": "calculated", "over_its_transition_state_from_the_bound_molecule": {"log10_prefactor_per_second_at_250_C": 8.2, "arrhenius_activation_energy_eV_at_250_C": {"r²SCAN+rVV10": 2.56, "rev-vdW-DF2": 2.48, "optB88-vdW": 2.56, "HSE06-D3(BJ)": 2.58, "ωB97M-V": 2.69}, "log10_rate_constant_per_second": {"r²SCAN+rVV10": [-22.3, -16.4, -12.5, -9.7], "rev-vdW-DF2": [-21.4, -15.7, -11.9, -9.2], "optB88-vdW": [-22.3, -16.5, -12.5, -9.7], "HSE06-D3(BJ)": [-22.6, -16.7, -12.7, -9.8], "ωB97M-V": [-23.9, -17.7, -13.6, -10.6], "spread": [2.5, 2.0, 1.7, 1.4]}}, "log10_reverse_rate_constant_per_second": {"r²SCAN+rVV10": [-4.7, -1.5, 0.6, 2.1], "rev-vdW-DF2": [-4.2, -1.2, 0.9, 2.3], "optB88-vdW": [-4.1, -1.1, 0.9, 2.4], "HSE06-D3(BJ)": [-5.6, -2.3, -0.1, 1.6], "ωB97M-V": [-6.2, -2.8, -0.5, 1.2], "spread": [2.1, 1.7, 1.4, 1.2]}, "desorption_of_its_by_product": {"log10_prefactor_per_second_at_250_C": 17.5, "arrhenius_activation_energy_eV_at_250_C": {"r²SCAN+rVV10": 0.47, "optB88-vdW": 0.7, "HSE06-D3(BJ)": 0.59, "ωB97M-V": 0.54}, "log10_rate_constant_per_second": {"r²SCAN+rVV10": [11.9, 13.0, "at once", "at once"], "rev-vdW-DF2": [12.3, "at once", "at once", "at once"], "optB88-vdW": [9.2, 10.8, 11.9, 12.6], "HSE06-D3(BJ)": [10.5, 11.9, 12.8, "at once"], "ωB97M-V": [11.1, 12.4, "at once", "at once"], "spread": [3.1, null, null, null]}}, "log10_chance_that_a_colliding_molecule_reacts_before_it_leaves": {"r²SCAN+rVV10": [-33.7, -27.7, -23.6, -20.7], "rev-vdW-DF2": [-32.6, -26.8, -22.9, -20.1], "optB88-vdW": [-33.3, -27.4, -23.4, -20.5], "HSE06-D3(BJ)": [-33.7, -27.7, -23.7, -20.7], "ωB97M-V": [-35.1, -28.9, -24.6, -21.5], "spread": [2.5, 2.1, 1.7, 1.4]}, "log10_rate_per_site_per_second": {"r²SCAN+rVV10": [-28.4, -22.5, -18.5, -15.6], "rev-vdW-DF2": [-27.3, -21.6, -17.7, -14.9], "optB88-vdW": [-28.0, -22.2, -18.2, -15.3], "HSE06-D3(BJ)": [-28.4, -22.5, -18.5, -15.6], "ωB97M-V": [-29.9, -23.7, -19.5, -16.4], "spread": [2.6, 2.1, 1.8, 1.5]}}]}, "run_times": ["r²SCAN+rVV10 relaxation, with the learned potential PET-MAD choosing the steps, 5 runs (109 to 132 atoms): 38 to 161 s each on 16 vCPUs (AMD EPYC, Intel Xeon).", "r²SCAN+rVV10 single point, with a search for lower electronic states, 8 runs (109 to 132 atoms): 46 to 176 s each on 16 vCPUs (AMD EPYC, Intel Xeon).", "r²SCAN+rVV10 relaxation of a molecule in the DFT code, with the learned potential PET-MAD choosing the steps, 2 runs (2 to 23 atoms): 13 to 89 s each on 8 vCPUs (AMD EPYC, Intel Xeon).", "r²SCAN+rVV10 single point of a molecule in the DFT code, with a search for lower electronic states, 2 runs (2 to 23 atoms): 18 to 104 s each on 8 vCPUs (AMD EPYC, Intel Xeon).", "search for the step's paths with the learned potential PET-MAD and D3(BJ) (132 atoms): 2,119 s on 32 vCPUs (AMD EPYC).", "r²SCAN+rVV10 search for saddles and their ends in the DFT code, with the learned potential PET-MAD choosing the steps (132 atoms): 1,426 s on 16 vCPUs (Intel Xeon).", "anneals by molecular dynamics, and relaxations with a learned potential, and not DFT (109 atoms): 53 s on one shared H100.", "rev-vdW-DF2 single point of a molecule in the DFT code, with a search for lower electronic states, 2 runs (2 to 23 atoms): 10 to 67 s each on 8 vCPUs (AMD EPYC, Intel Xeon).", "optB88-vdW single point of a molecule in the DFT code, with a search for lower electronic states, 2 runs (2 to 23 atoms): 10 to 74 s each on 8 vCPUs (AMD EPYC, Intel Xeon).", "HSE06-D3(BJ) single point of a molecule in the DFT code, with a search for lower electronic states (2 atoms): 9 s on 8 vCPUs (AMD EPYC).", "ωB97M-V single point of a molecule in the DFT code, with a search for lower electronic states (2 atoms): 25 s on 8 vCPUs (AMD EPYC).", "HSE06-D3(BJ) single point of a molecule in the DFT code, with a search for lower electronic states (23 atoms): 40 s on 16 vCPUs (AMD EPYC).", "ωB97M-V single point of a molecule in the DFT code, with a search for lower electronic states (23 atoms): 151 s on 16 vCPUs (Intel Xeon).", "rev-vdW-DF2 single point, with a search for lower electronic states (130 atoms): 38 s on 16 vCPUs (AMD EPYC).", "optB88-vdW single point, with a search for lower electronic states (130 atoms): 58 s on 16 vCPUs (Intel Xeon).", "HSE06-D3(BJ) single point, with a search for lower electronic states (130 atoms): 642 s on 16 vCPUs (Intel Xeon).", "ωB97M-V single point, with a search for lower electronic states (130 atoms): 1,387 s on 16 vCPUs (Intel Xeon).", "rev-vdW-DF2 single points on 4 structures in the DFT code, with a search for lower electronic states (132 atoms): 239 s on 16 vCPUs (AMD EPYC).", "optB88-vdW single points on 4 structures in the DFT code, with a search for lower electronic states (132 atoms): 621 s on 16 vCPUs (Intel Xeon).", "HSE06-D3(BJ) single points on 4 structures in the DFT code, with a search for lower electronic states (132 atoms): 2,669 s on 16 vCPUs (Intel Xeon).", "ωB97M-V single points on 4 structures in the DFT code, with a search for lower electronic states (132 atoms): 3,271 s on 16 vCPUs (AMD EPYC).", "r²SCAN+rVV10 force constants by finite differences in the DFT code, 8 runs (109 to 132 atoms): 182 to 1,246 s each on 16 vCPUs (AMD EPYC, Intel Xeon).", "r²SCAN+rVV10 force constants by finite differences in the DFT code, 2 runs (2 to 23 atoms): 25 to 4,355 s each on 8 vCPUs (AMD EPYC, Intel Xeon)."]}